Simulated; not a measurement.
{"formula": "Sn2H3CPO3Cl2", "space_group": "P-1", "property": "spin–orbit splittings at the band edges", "method": {"name": "r²SCAN with spin–orbit coupling", "program": "dft", "known_error": "In our tests on 11 semiconductors with no atom heavier than tellurium, r²SCAN's split-off energies were typically 5% under the measured ones (in Carrier and Wei, arXiv:cond-mat/0403409), while its gaps are usually too narrow, and its spin splittings have had only one test against measurement (Sakano et al., arXiv:1205.3005)."}, "notes": ["The bands, and so the gap, were made self-consistent with spin–orbit coupling, with no atom moved.", "The crystal has an inversion, which with time reversal keeps every level twofold, so no band's spins are split.", "Coordinates of k are in the reciprocal axes of the conventional cell.", "The remaining notes are on the crystal's structure and ground state.", "The gap in r²SCAN+rVV10 is typically 20 to 30% too narrow, by our tests."], "values": {"r²SCAN_gap_without_the_coupling_eV": 3.77, "r²SCAN_gap_with_the_coupling_eV": 3.74, "valence_top_at": "zone-boundary point k = (0, 0.5, 0)", "conduction_bottom_at": "zone-boundary point k = (0.5, 0.5, 0)", "valence_spin_splitting_meV": 0, "valence_spin_splitting_coefficient_α_eV_Å": 0, "conduction_spin_splitting_meV": 0, "conduction_spin_splitting_coefficient_α_eV_Å": 0}, "structure": {"cell": {"a": 4.698, "b": 6.06, "c": 13.56, "alpha": 80.92, "beta": 88.99, "gamma": 89.78}, "sites": [["Sn", "2i", 0.1853, 0.4382, 0.3664], ["Sn", "2i", 0.2114, 0.7573, 0.0688], ["H", "2i", 0.0296, 0.9669, 0.7137], ["H", "2i", 0.3541, -0.0123, 0.6431], ["H", "2i", 0.3454, 0.8453, 0.7696], ["C", "2i", 0.2602, 0.9843, 0.7174], ["P", "2i", 0.3293, 0.2406, 0.7602], ["O", "2i", 0.2052, 0.2334, 0.866], ["O", "2i", 0.2201, 0.436, 0.685], ["O", "2i", 0.3428, 0.7265, 0.2318], ["Cl", "2i", 0.2094, 0.333, 0.1029], ["Cl", "2i", 0.2203, 0.749, 0.4703]], "relaxed_in": "r²SCAN+rVV10", "starting_structure": "a measured one from the Crystallography Open Database"}, "ground_state": {"method": "r²SCAN+rVV10", "program": "dft", "energy_above_hull_meV_per_atom": 0, "magnetic_order": "none"}, "notes_on_the_results": {"notes": ["Without the coupling, neither edge is a threefold level that lies clear of the other bands, so no split-off energy is given."]}, "run_times": {"this_property": ["r²SCAN single point (24 atoms, 32 k-points): 25 s on 4 vCPUs (AMD EPYC).", "r²SCAN single point (24 atoms, 96 k-points): 14 s on 16 vCPUs (AMD EPYC).", "r²SCAN single point with band energies, 3 runs (24 atoms, 32 k-points): from 9 s (bands at 15 k-points) to 15 s (bands at 102 k-points) on 16 vCPUs (AMD EPYC), summing to 38 s.", "r²SCAN+SOC single point with band energies (24 atoms, 32 k-points, with a search for the band edges over many further k-points): 31 s on 16 vCPUs (AMD EPYC).", "Together these used 24 vCPU-minutes."]}}